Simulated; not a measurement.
{"formula": "HgZn2S3", "space_group": "Fdd2", "property": "point defect", "of": {"defect": "Zn on Hg's site"}, "method": {"name": "r²SCAN supercell at one k-point, searched from several starting structures in PBEsol, corrected for its size, and set against HSE06's band edges", "program": "VASP 6.6.1, with our DFT code for the band edges and the permittivity, and pydefect 0.10.1 for the correction"}, "notes": ["Charges from +2 to −2 were calculated, in a supercell of 72 atoms whose images lie 11.1 Å apart. There, at one mean-value k-point, away from Γ, VASP relaxed 17 defect structures with PBEsol, and then, with r²SCAN, the best at each charge that the defect held. A relaxation stops, often at its first step in the second functional, once it is predicted to gain under 4 meV more in the first or 8 meV in the second, and that gain is counted. One that runs out of steps may have up to 50 meV left. The size correction (after Kumagai and Oba) uses a static permittivity of 11.5 to 12.2 by axis.", "An electron that might trap itself beside it wasn't sought. Only the nearest neighbours are listed, so longer bonds may be left out.", "The remaining notes are on the crystal's structure and ground state.", "The gap in r²SCAN is typically 20 to 30% too narrow, by our tests."], "values": {"host_band_gap_eV": 2.11, "stable_charges": [0], "transition_levels": [], "formation_energy_with_fermi_level_at_valence_band_top_eV": {"+2": 0.63, "0": -0.05}, "formation_energy_with_fermi_level_in_mid_gap_eV": -0.05, "growth_for_these_energies": {"favours_the_defect": "most", "chemical_potentials_from_elements_at_0_K_eV": {"Zn": -1.48, "Hg": 0.0}, "in_equilibrium_with": ["the phases into which the crystal would decompose, in its place", "solid HgS from the Materials Project", "solid ZnS from the Materials Project"]}}, "structure": {"cell": {"a": 7.88, "b": 23.652, "c": 11.056}, "sites": [["Hg", "16b", 0.0033, 0.1707, 0], ["Zn", "8a", 0, 0, 0.4993], ["Zn", "8a", 0, 0, 0.9994], ["Zn", "16b", 0.0003, 0.165, 0.4996], ["S", "16b", 0.0012, 0.2584, 0.1338], ["S", "16b", 0.0161, 0.4207, 0.6224], ["S", "16b", 0.0174, 0.0824, 0.617]], "relaxed_in": "r²SCAN", "starting_structure": "a calculated one from the Alexandria database"}, "ground_state": {"method": "r²SCAN", "program": "our DFT code", "energy_above_hull_meV_per_atom": 21, "magnetic_order": "none"}, "notes_on_the_results": {"notes": ["Aligned by the mean electrostatic potential, HSE06's valence-band top lies 0.41 eV below r²SCAN's, and its conduction-band bottom 0.23 eV above r²SCAN's, whose gap is 1.46 eV with the supercell's settings. These values leave out spin–orbit coupling, which hardly changes the ground state's gap. Unless it is said below, a deep level stays put while those edges move, so its depth changes by that edge's shift.", "The defect is neutral at every Fermi level, with no level in the gap. No positive state was found to be stable in the gap (though the crossing (+2/0) lies only 0.34 eV inside the valence band).", "At a charge of 0, it has 4 S at 2.37 Å, where Hg had 4 S at 2.55 Å.", "At a charge of +2 it or the atoms near it can rearrange, but the best such structure that was found misses being stable by 0.68 eV where it comes nearest: it has 4 S at 2.24 to 2.45 Å, where Hg had 4 S at 2.55 Å, and lies 0.5 Å off the site, and 2 S atoms have moved 0.9 to 1.1 Å off their sites, and two S have formed a bond of 2.14 Å.", "These energies put the crystal 21 meV per atom above its competing phases of other formulas, which is within the functional's error, so it is taken as level with them, which narrows the chemical potentials' range or fixes them.", "When neutral it costs about nothing, so it mixes freely with the host."], "on_the_method": {"known_error": "This sort of defect wasn't checked systematically, but donors' levels deeper than 0.1 eV were 0.4 eV from measured ones on average, and anion vacancies' 0.6 eV; formation energies were 0.5 eV off for Schottky and Frenkel pairs, nearly all in halides, and a like calculation of neutral oxygen vacancies was 0.8 eV off."}}, "run_times": {"this_property": ["Our DFT code, r²SCAN single point (24 atoms, 25 k-points): 24 s on 4 vCPUs (AMD EPYC).", "Our DFT code, HSE06 single point (24 atoms, 32 k-points): 2.3 min on 32 vCPUs (AMD EPYC).", "Our DFT code, r²SCAN single point with band energies (24 atoms, 48 k-points, bands at 4 k-points): 37 s on 4 vCPUs (AMD EPYC).", "Our DFT code, r²SCAN DFPT Γ-point phonons, permittivity and Born charges with their ground state (24 atoms, 48 k-points, further k-points of its own for the field's response): 6.1 min on 16 vCPUs (AMD EPYC).", "pydefect, finite-size charge corrections, 15 runs: 2 to 4 s each on 4 vCPUs, summing to 32 s.", "Its runs, timed or not, include those on the perfect crystal, and any on an element, but not those behind its hull of competing phases."]}}